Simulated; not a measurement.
{"formula": "PON", "space_group": "Cc", "property": "effective masses", "method": {"name": "r²SCAN without spin–orbit coupling or phonons, as the bare bands' conductivity masses, averaged over each edge's carriers at 300 K", "program": "The DFT code and BoltzTraP2 26.3.1", "known_error": "In our tests against HSE06 with spin–orbit coupling, r²SCAN's mean masses were 8% off for the electrons of 12 semiconductors and 13% off for the holes of nine, which were mostly too light."}, "notes": ["A carrier's mass is the harmonic mean over directions.", "The distance to the next band is the least at one k-point, among the states within 0.1 eV of the edge.", "Coordinates of k are in the reciprocal axes of the conventional cell.", "The remaining notes are on the crystal's structure and ground state.", "The gap in r²SCAN is typically 20 to 30% too narrow, by our tests."], "structure": {"cell": {"a": 13.091, "b": 4.761, "c": 8.366, "beta": 127.1}, "sites": [["P", "4a", 0, 0.0542, 0], ["P", "4a", 0.1648, 0.2301, 0.4216], ["P", "4a", 0.3358, 0.2571, 0.0776], ["O", "4a", 0.1024, 0.1751, 0.5358], ["O", "4a", 0.2148, 0.4576, 0.9992], ["O", "4a", 0.3859, 0.3584, 0.9549], ["N", "4a", 0.0589, 0.2383, 0.1901], ["N", "4a", 0.2839, 0.0443, 0.5039], ["N", "4a", 0.4456, 0.2821, 0.3043]], "relaxed_in": "r²SCAN", "starting_structure": "a calculated one from the Alexandria database"}, "values": {"electron_mass_mₑ": 0.86, "electron_masses_by_direction_mₑ": {"at 15° from a": 0.66, "along b": 0.77, "at 15° from the normal to the ab plane": 1.5}, "electron_density_of_states_mass_mₑ": 0.82, "effective_density_of_conduction_states_at_300_K_per_cm3": 1.9e+19, "conduction_bottom_at": "Γ", "distance_to_the_next_conduction_band_eV": 0.56, "hole_mass_mₑ": 2.5, "hole_masses_by_direction_mₑ": {"at 24° from the normal to the ab plane": 1.2, "along b": 3.6, "at 4° from [10−1]": 11}, "hole_density_of_states_mass_mₑ": 2.9, "effective_density_of_valence_states_at_300_K_per_cm3": 1.3e+20, "valence_top_at": "zone-boundary point k = (1, 0, 0)", "distance_to_the_next_valence_band_eV": 0.07}, "ground_state": {"method": "r²SCAN", "program": "dft", "energy_above_hull_meV_per_atom": 24, "magnetic_order": "none"}, "notes_on_the_results": {"notes": ["The remaining notes are on the crystal's structure and ground state.", "The crystal lies 24 meV per atom above another structure of this formula, one from the Materials Project in space group I2_12_12_1."]}, "run_times": {"this_property": ["r²SCAN single point with band energies, 5 runs (18 atoms, 45 k-points): from 8 s (bands at 85 k-points) to 16 s (bands at 320 k-points) on 16 vCPUs (AMD EPYC), summing to 59 s.", "BoltzTraP2, band interpolation and Boltzmann transport (18 atoms, 4 bands, 604 irreducible k-points): 9 s on 4 vCPUs (AMD EPYC).", "Together these used 16 vCPU-minutes."]}}